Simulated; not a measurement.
{"formula": "V3Co", "space_group": "Pm-3n", "property": "barrier to an atom's migration", "of": {"atom": "V", "mechanism": "vacancy", "path": "the easiest"}, "method": {"name": "r²SCAN in a supercell, on paths from nudged elastic bands in the learned potential PET-MAD", "program": "The DFT code, with UPET 0.3.1 and ASE 3.30 for the paths", "known_error": "For vacancies in eight pure metals in our tests, plain r²SCAN missed measured barriers by 0.12 eV on average."}, "notes": ["The barrier is the least energy, above the lowest form of one isolated vacancy, at which the hops that were found join into an endless path. The energy to make the vacancy, its binding to other defects, and zero-point motion are left out.", "The supercell has 64 atoms and repeats every 9.2 Å, with the crystal's lattice held. The vacancy is neutral, since the crystal is a metal.", "The potential's own values and the size corrections come from structures that the learned potential PET-MAD relaxed and DFT didn't. The potential was trained on r²SCAN.", "Only hops between V's own sites were tried, though in an alloy a path through another element's may be lower.", "Each energy has its own size correction, for the strain between the defect and its periodic copies, which the potential finds in a cell of 256 atoms.", "The search follows a limited number of forms and hops, and can miss a lower path.", "Fixed settings of the search for hops, unless a run says otherwise: BFGS relaxes the defect's forms to 0.015 eV/Å or for 150 steps, whichever comes first. A band starts with 5 to 9 images between its ends, and has springs of 1 eV/Å² and the improved tangent. FIRE moves it to 0.3 eV/Å or for 25 steps, and then, with its top image climbing and looser limits for the others, to 0.04 eV/Å or for 80 steps. A band that passes a resting place is split there. A top image that hasn't settled is then moved on its own, by BFGS. A hop is given up if its ends relax to other places, if over 0.12 eV/Å is left on its top image, or if an atom jumps over 2.2 Å between images. In a larger cell BFGS relaxes each form and saddle to 0.01 eV/Å or for 110 steps, with a saddle kept from moving along its band. Any band still running 120 minutes into the search is stopped, and so is any relaxation at 180 minutes.", "Fixed settings of DFT's correction of a hop: it takes up to 10 quasi-Newton steps, which start from the potential's force constants and move no atom over 0.2 Å. They end once the next is predicted to change the energy by under 0.02 eV, or 0.06 after the last that is allowed, and that change is added. A saddle whose first forces reach 0.15 eV/Å (rms) is also tested by a step off it."], "values": {"barrier_eV": 0.22, "path_crosses_the_crystal": "along ⟨100⟩, or along a like direction in a separate row", "hops_calculated_in_DFT": [{"between": "two V sites", "length_Å": 2.31, "direction": "along ⟨100⟩", "saddle_above_the_lowest_form_eV": 0.22}], "neighbours_of_the_moving_atom": {"at_the_limiting_saddle": "2 Co at 2.39 Å and 4 V at 2.65 Å", "nearest_other_atom_there": "Co at 3.21 Å", "nearest_Co_there_had_they_not_moved": "2.31 Å", "nearest_Co_when_it_is_on_its_lattice_site": "4 at 2.58 Å"}, "size_correction_in_the_barrier_eV": -0.05, "by_the_learned_potential_alone": {"barrier_eV": 0.3, "energies_along_the_limiting_hop_without_size_correction_eV": [0.0, 0.08, 0.23, 0.35, 0.23, 0.08, 0.01], "limiting_hop_bows_by_Å": 0.0}}, "structure": {"cell": {"a": 4.616}, "sites": [["V", "6c", 0.25, 0, 0.5], ["Co", "2a", 0, 0, 0]], "relaxed_in": "r²SCAN", "starting_structure": "a calculated one from the Materials Project"}, "ground_state": {"method": "r²SCAN", "program": "dft", "energy_above_hull_meV_per_atom": 0, "magnetic_order": "none"}, "notes_on_the_results": {"notes": ["On the potential's vacancy and saddle, r²SCAN found forces of 0.11 eV/Å (rms). Relaxing them in r²SCAN moved atoms by up to 0.05 Å. That took 2 steps for the vacancy and 1 step for the saddle.", "Joining hops into one network in all three directions takes 1.95 eV, by a calculation that rests partly on structures which only the potential relaxed.", "In the supercell the potential has 0.35 eV for the saddle that limits its own easiest path, and on the same structures, with no atom moved, a second potential, PET-OMat, has 0.23 eV."]}, "run_times": {"this_property": ["The learned potential PET-MAD, relaxations and nudged elastic bands for a vacancy's hops (63 atoms, at least 2 paths, minima and saddles relaxed again with 255 atoms): 90 s on 16 vCPUs (AMD EPYC).", "The learned potential PET-MAD, finite-difference Hessian to precondition DFT's steps, 2 runs (63 atoms): 74 to 75 s each on 4 vCPUs (AMD EPYC).", "r²SCAN single point, 5 runs (63 atoms, 5×5×5 k-mesh): 4.5 to 9.2 min each on 16 vCPUs, summing to 32 min.", "Together these used 9.2 vCPU-hours."]}}